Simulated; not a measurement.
{"formula": "Pd2Cu5Au5", "space_group": "C2/m", "property": "relaxed structure and formation energy", "method": {"name": "r²SCAN", "program": "dft", "known_error": "On alloys and other crystals with few anions or none in our tests, it missed measured formation enthalpies by 0.05 eV per atom and volumes by 1.5% on average. Its competing phases and elements may have used any of our builds. Put on one zero, their energies agreed within 0.13 meV per atom in nine of ten, but about one magnetic run in fifty ended in another state."}, "notes": ["A learned potential took the relaxation's first steps, and DFT finished it. No distortion of lower symmetry was looked for, except any that an order of spins or orbitals brings, so the crystal may be unstable against one.", "The values with spin–orbit coupling rest on a further run, with no atom moved. All the others leave it out.", "The hull is built from a list of measured and predicted phases of these elements, in the same method. Most of those were relaxed by a learned potential and then loosely by DFT, which in a few left the potential's cell as it was.", "In our tests the cohesive energies of 22 transition metals missed by 0.4 eV per atom on average, and a compound carries its elements' errors in proportion.", "The states at the Fermi level are averaged over about 0.1 eV.", "A label such as Cu1 counts that element's sites, in the structure's order.", "The formation energy is relative to fcc Pd (ferromagnetic in r²SCAN, unlike the real metal; the moments lower that metal by about 10 meV per Pd atom), fcc Cu and fcc Au.", "Our list of phases has no other structure of this formula, so none was compared."], "structure": {"cell": {"a": 12.491, "b": 4.456, "c": 7.338, "beta": 120.39}, "sites": [["Pd", "4i", 0.1595, 0, 0.8052], ["Cu", "2a", 0, 0, 0], ["Cu", "4i", 0.0772, 0, 0.3959], ["Cu", "4i", 0.2368, 0, 0.2209], ["Au", "2d", 0, 0.5, 0.5], ["Au", "4i", 0.3207, 0, 0.6375], ["Au", "4i", 0.4133, 0, 0.0714]], "relaxed_in": "r²SCAN", "before_relaxation": {"source": "a calculated one from the Alexandria database", "space_group": "C2/m", "cell": {"a": 12.643, "b": 4.511, "c": 7.446, "beta": 120.59}, "sites": [["Pd", "4i", 0.1597, 0, 0.8059], ["Cu", "2a", 0, 0, 0], ["Cu", "4i", 0.0771, 0, 0.3963], ["Cu", "4i", 0.2373, 0, 0.2208], ["Au", "2d", 0, 0.5, 0.5], ["Au", "4i", 0.3207, 0, 0.638], ["Au", "4i", 0.4135, 0, 0.0719]]}}, "values": {"formation_energy_eV_per_atom": -0.051, "energy_above_hull_meV_per_atom": 55, "cohesive_energy_eV_per_atom": 3.78, "band_gap_eV": 0.0, "states_at_fermi_level_per_eV_per_atom": 0.27, "unenhanced_sommerfeld_coefficient_mJ_per_K2_per_mol_of_atoms": 0.63, "density_g_per_cm3": 14.29, "volume_Å3_per_atom": 14.68, "magnetic_order": "none", "formation_energy_with_spin_orbit_eV_per_atom": -0.06, "band_gap_with_spin_orbit_eV": 0.0, "states_at_fermi_level_with_spin_orbit_per_eV_per_atom": 0.27, "dimensions_of_bonding": 3, "is_polar": false, "nearest_neighbours_Å": {"Cu–Cu": 2.55, "Pd–Cu": 2.55, "Cu–Au": 2.63}, "neighbours": {"Pd": "6 Cu at 2.55 to 2.98 Å and 6 Au at 2.73 to 3.07 Å", "Cu1": "4 Cu (2 at 2.55 and 2 at 2.56 Å), 4 Au at 2.64 Å and 2 Pd at 2.98 Å", "Cu2": "2 Pd at 2.55 and 2.64 Å, 3 Cu (1 at 2.56, 1 at 2.87 and 1 at 3.00 Å) and 7 Au (5 at 2.63 to 2.69 and 2 at 3.15 Å)", "Cu3": "2 Cu at 2.55 and 2.87 Å, 3 Pd (2 at 2.63 and 1 at 2.69 Å) and 7 Au at 2.68 to 3.00 Å", "Au1": "6 Cu (4 at 2.69 and 2 at 2.86 Å), 4 Au (2 at 2.76 and 2 at 2.88 Å) and 4 Pd at 3.07 Å", "Au2": "6 Cu at 2.63 to 2.70 Å, 5 Au at 2.78 to 2.92 Å and 1 Pd at 2.84 Å", "Au3": "7 Cu at 2.64 to 3.15 Å, 3 Pd (2 at 2.73 and 1 at 2.76 Å) and 4 Au at 2.76 to 2.90 Å"}, "shortest_distances_of_other_pairs_Å": {"Pd–Pd": 3.42}, "lowest_mixture_of_other_formulas": [{"formula": "PdCu3Au2", "space_group": "P4/nmm", "share_of_atoms": 0.786, "formation_energy_eV_per_atom": -0.115, "structure_is_from": "our own calculations"}, {"formula": "PdAu3", "space_group": "I4/mmm", "share_of_atoms": 0.143, "formation_energy_eV_per_atom": -0.092, "structure_is_from": "the Materials Project"}, {"formula": "CuAu2", "space_group": "I4/mmm", "share_of_atoms": 0.071, "formation_energy_eV_per_atom": -0.046, "structure_is_from": "Alexandria"}], "energy_above_that_mixture_meV_per_atom": 55}, "notes_on_the_results": {"notes": ["No lower state came from starting with parallel or opposed spins."]}, "run_times": {"relaxation_and_ground_state": ["The learned potential PET-MAD, first guess at the structure, which DFT may not use (12 atoms): 10 s on 4 vCPUs (AMD EPYC).", "r²SCAN single point, 3 runs (12 atoms): from 19 s (60 k-points, spin-polarised) to 26 s (240 k-points, light settings) on 4 vCPUs (Intel Xeon), summing to 64 s.", "r²SCAN single point, 9 runs: from 8 s (12 atoms, 192 k-points, spin-polarised, light settings) to 80 s (24 atoms, 96 k-points, spin-polarised, light settings) on 16 vCPUs, summing to 4.5 min.", "r²SCAN relaxation, 2 runs (12 atoms): 33 s (225 k-points, 6 steps) and 41 s (576 k-points, 4 steps) on 16 vCPUs (Intel Xeon).", "r²SCAN single point with band energies (12 atoms, 288 k-points, bands at 362 k-points): 49 s on 16 vCPUs (Intel Xeon).", "r²SCAN single point with density of states (12 atoms, 108 k-points, 864-point k-mesh for the density of states): 15 s on 16 vCPUs (Intel Xeon).", "r²SCAN+SOC single point with density of states (12 atoms, 108 k-points, 864-point k-mesh for the density of states): 53 s on 16 vCPUs (Intel Xeon).", "Together these used 2.1 vCPU-hours."]}}